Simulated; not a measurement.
{"formula": "Ba3Ga2Te6", "space_group": "C2/c", "property": "electric field gradients and quadrupole couplings", "method": {"name": "r²SCAN+rVV10", "program": "dft", "known_error": "In our tests on 74 crystals, 83 quadrupole couplings of various elements lay typically 10% from the measured ones, and within 25% four times in five, though small ones can be far off."}, "notes": ["The gradients are for atoms at rest. Vzz is the tensor's principal value of largest size. A coupling is the size of eQVzz/h, for the isotope's tabulated quadrupole moment Q (Stone, IAEA, INDC(NDS)-0833, 2021). A site's number counts its element's sites in the structure's order.", "Spin–orbit coupling is left out, which can move the gradients at and beside Te. In our tests it moved some heavy elements' by next to nothing, and Bi's in Bi₂Se₃ by over half.", "The remaining notes are on the crystal's structure and ground state.", "The gap in r²SCAN+rVV10 is typically 20 to 30% too narrow, by our tests.", "With spin–orbit coupling a gap in r²SCAN+rVV10 is usually too narrow, so it needn't be nearer the real one than the gap without."], "caution": "Some of these results are doubtful; see the notes after them.", "structure": {"cell": {"a": 10.099, "b": 15.789, "c": 10.092, "beta": 90.97}, "sites": [["Ba", "4e", 0, 0.0381, 0.25], ["Ba", "8f", 0.0861, 0.3575, 0.0148], ["Ga", "8f", 0.1837, 0.1581, 0.5633], ["Te", "8f", 0.0705, 0.137, 0.9544], ["Te", "8f", 0.1757, 0.4603, 0.3265], ["Te", "8f", 0.22, 0.3072, 0.6776]], "relaxed_in": "r²SCAN+rVV10", "starting_structure": "a guess, made by putting other elements into another crystal's structure, and relaxing or resizing it with learned potentials"}, "values": {"sites": {"Ba1": {"Vzz_1e21_V_per_m2": -6.54, "asymmetry": 0.7, "isotope": "137Ba", "quadrupole_coupling_size_MHz": 37.3, "highest_NQR_line_MHz": 20.1}, "Ba2": {"Vzz_1e21_V_per_m2": 5.57, "asymmetry": 0.91, "isotope": "137Ba", "quadrupole_coupling_size_MHz": 31.8, "highest_NQR_line_MHz": 17.9}, "Ga": {"Vzz_1e21_V_per_m2": -3.46, "asymmetry": 0.85, "Vzz_axis": "at 18° to its shortest bond (to Te)", "isotope": "69Ga", "quadrupole_coupling_size_MHz": 14.3, "highest_NQR_line_MHz": 7.96}, "Te1": {"Vzz_1e21_V_per_m2": 35.3, "asymmetry": 0.25}, "Te2": {"Vzz_1e21_V_per_m2": 37.5, "asymmetry": 0.01}, "Te3": {"Vzz_1e21_V_per_m2": -29.7, "asymmetry": 0.26}}}, "ground_state": {"method": "r²SCAN+rVV10", "program": "dft", "energy_above_hull_meV_per_atom": 37, "magnetic_order": "none"}, "notes_on_the_results": {"notes": ["By Löwdin's projections, Ga's p orbital along the axis of Vzz holds 0.68 electrons, and the two across it 0.62 each on average. These counts move charge from anions to cations, so they compare only between sites with like neighbours, and to about 0.03 electron. In our tests an imbalance of under 0.2 electron followed the gradient poorly.", "Where the asymmetry is near 1, Vzz's sign and axis say little.", "The remaining notes are on the crystal's structure and ground state.", "The ground state's band edges weren't searched for again with spin–orbit coupling, so its gap with that may be too wide."]}, "run_times": {"this_property": ["r²SCAN+rVV10 single point with electric field gradients (22 atoms, 48 k-points): 23 s on 16 vCPUs (AMD EPYC).", "r²SCAN+rVV10 single point (22 atoms, 48 k-points): 32 s on 16 vCPUs (AMD EPYC).", "Together these used 15 vCPU-minutes."]}}